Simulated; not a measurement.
{"material": "amorphous Hf₀.₆Sn₀.₄O₂ on GaN", "family": "amorphous insulators on GaN and silicon carbide", "design": {"channel": "GaN", "host": "Hf", "guest": "Sn", "share": 0.4, "nitrogen": 0}, "what": "one periodic stack of amorphous Hf₀.₆Sn₀.₄O₂ and GaN(0001), with two interfaces", "formula": "Ga120Hf21Sn14H18N120O79", "method": "Quenched from the melt with the learned potential PET-MAD, and partly relaxed in r²SCAN with the channel's inner planes held. The barriers use this stack's line-up, HSE06 edges for the channel, and dielectric-dependent PBE0 edges for the vibrating glass. The channel is two mirrored halves, whose backs are capped with hydrogen and face each other across a gap.", "check_against_measurements": {"summary": "Barriers for holes were compared with 18 photoemission values from three groups, mostly of simple oxides on GaN. A change of insulator within one group's values was 0.63 eV off, against 1.03 eV for predicting no change, but among the metal oxides alone it was hardly better than predicting no change. Barriers for electrons failed the same check (1.6 eV off, no better than no change), and oxynitrides, the interface's own dipole and the other properties are unchecked.", "properties": {"barrier for holes": {"bar": "missed, with an error in a change of 0.63 eV, where 0.5 was allowed and predicting no change gives 1.03", "least_change_taken_as_resolved": "0.65 eV"}}, "failed": {"barrier for electrons": "an error in a change of 1.63 eV, against a bar of 0.50 and 1.60 for predicting no change"}}, "known_limit": "Against 12 measured cases on GaN and SiC, ten of this method's conduction edges were within about 0.8 eV, as often high as low. MgO's was about 3 eV too low, and that of an oxide of Al and Ti 1.5 eV too high. So a change in the barrier for electrons between insulators was no better than predicting none.", "caveats": ["By our own rule, a cell is partly crystallised if its cations' strongest Bragg peak is over half a perfect crystal's. Glassy ones have 0.15 to 0.4 of it, and some lie between.", "The hybrid's gaps of these glasses can miss those of real films by about 2 eV either way. Silica's is 9.9 eV against a measured 8.9 (Afanas'ev and Stesmans, 2000), and MgO's barriers on GaN are 2.3 eV for holes and 0.1 for electrons, against a measured 1.2 and 2.8 (Supardan and colleagues, 2019)."], "against_photoemission": "This very pair wasn't compared. In the check's HfO₂ on GaN, the barrier for holes is 0.31 eV above the median of 2 series of measurements (whose values span 1.3 eV). This design may miss by another amount.", "quench_ps": 13.8, "partly_crystallised": false, "strongest_bragg_peak_of_the_cations": 0.339, "barriers_ev": {"electrons": 0.764, "holes": 0.684}, "r2scan_gap_at_one_k_point_ev": 2.355, "largest_force_left_ev_angstrom": 0.052, "structure_from_learned_potential": {"lattice_angstrom": [[9.567, 5.524, 0.0], [-9.567, 5.524, 0.0], [0.0, 0.0, 45.274]], "sites_fractional": [["Ga", 0.0024, 0.4997, 0.6181], ["Ga", 0.1686, 0.8298, 0.6215], ["Ga", 0.0047, 0.9996, 0.6206], ["Ga", 0.1697, 0.3305, 0.6205], ["Ga", 0.3362, 0.6672, 0.6152], ["Ga", 0.3385, 0.1645, 0.6195], ["Ga", 0.5076, 0.5026, 0.6184], ["Ga", 0.668, 0.8373, 0.6166], ["Ga", 0.5025, 0.995, 0.6189], ["Ga", 0.6749, 0.3345, 0.6209], ["Ga", 0.8392, 0.6687, 0.6196], ["Ga", 0.8329, 0.165, 0.6215], ["N", 0.1676, 0.6668, 0.6046], ["N", 0.3341, 0.996, 0.6059], ["N", 0.1711, 0.1649, 0.6057], ["N", 0.3371, 0.4969, 0.6053], ["N", 0.4999, 0.8328, 0.6022], ["N", 0.5061, 0.3338, 0.6067], ["N", 0.6729, 0.6702, 0.6049], ["N", 0.8403, 0.0035, 0.6061], ["N", 0.6679, 0.1662, 0.6059], ["N", 0.8364, 0.5015, 0.605], ["N", 0.0054, 0.8344, 0.6061], ["N", 0.0016, 0.3302, 0.6062], ["Ga", 0.1662, 0.6673, 0.5618], ["Ga", 0.333, 0.9988, 0.5628], ["Ga", 0.1671, 0.1663, 0.5627], ["Ga", 0.3334, 0.4985, 0.5621], ["Ga", 0.5, 0.834, 0.5606], ["Ga", 0.5011, 0.333, 0.5628], ["Ga", 0.6678, 0.6672, 0.562], ["Ga", 0.8352, 0.0015, 0.5626], ["Ga", 0.6671, 0.1668, 0.5628], ["Ga", 0.8334, 0.5002, 0.5623], ["Ga", 0.0011, 0.8337, 0.5628], ["Ga", 1.0, 0.3322, 0.5629], ["N", 0.0, 0.5, 0.5482], ["N", 0.1667, 0.8333, 0.5482], ["N", 0.0, 0.0, 0.5482], ["N", 0.1667, 0.3333, 0.5482], ["N", 0.3333, 0.6667, 0.5482], ["N", 0.3333, 0.1667, 0.5482], ["N", 0.5, 0.5, 0.5482], ["N", 0.6667, 0.8333, 0.5482], ["N", 0.5, 0.0, 0.5482], ["N", 0.6667, 0.3333, 0.5482], ["N", 0.8333, 0.6667, 0.5482], ["N", 0.8333, 0.1667, 0.5482], ["Ga", 0.0, 0.5, 0.505], ["Ga", 0.1667, 0.8333, 0.505], ["Ga", 0.0, 0.0, 0.505], ["Ga", 0.1667, 0.3333, 0.505], ["Ga", 0.3333, 0.6667, 0.505], ["Ga", 0.3333, 0.1667, 0.505], ["Ga", 0.5, 0.5, 0.505], ["Ga", 0.6667, 0.8333, 0.505], ["Ga", 0.5, 0.0, 0.505], ["Ga", 0.6667, 0.3333, 0.505], ["Ga", 0.8333, 0.6667, 0.505], ["Ga", 0.8333, 0.1667, 0.505], ["N", 0.1667, 0.6667, 0.4909], ["N", 0.3333, 1.0, 0.4909], ["N", 0.1667, 0.1667, 0.4909], ["N", 0.3333, 0.5, 0.4909], ["N", 0.5, 0.8333, 0.4909], ["N", 0.5, 0.3333, 0.4909], ["N", 0.6667, 0.6667, 0.4909], ["N", 0.8333, 1.0, 0.4909], ["N", 0.6667, 0.1667, 0.4909], ["N", 0.8333, 0.5, 0.4909], ["N", 0.0, 0.8333, 0.4909], ["N", 1.0, 0.3333, 0.4909], ["Ga", 0.1667, 0.6667, 0.4476], ["Ga", 0.3333, 1.0, 0.4476], ["Ga", 0.1667, 0.1667, 0.4476], ["Ga", 0.3333, 0.5, 0.4476], ["Ga", 0.5, 0.8333, 0.4476], ["Ga", 0.5, 0.3333, 0.4476], ["Ga", 0.6667, 0.6667, 0.4476], ["Ga", 0.8333, 1.0, 0.4476], ["Ga", 0.6667, 0.1667, 0.4476], ["Ga", 0.8333, 0.5, 0.4476], ["Ga", 0.0, 0.8333, 0.4476], ["Ga", 1.0, 0.3333, 0.4476], ["N", 0.0, 0.5, 0.4335], ["N", 0.1667, 0.8333, 0.4335], ["N", 0.0, 0.0, 0.4335], ["N", 0.1667, 0.3333, 0.4335], ["N", 0.3333, 0.6667, 0.4335], ["N", 0.3333, 0.1667, 0.4335], ["N", 0.5, 0.5, 0.4335], ["N", 0.6667, 0.8333, 0.4335], ["N", 0.5, 0.0, 0.4335], ["N", 0.6667, 0.3333, 0.4335], ["N", 0.8333, 0.6667, 0.4335], ["N", 0.8333, 0.1667, 0.4335], ["Ga", 0.0, 0.5, 0.3903], ["Ga", 0.1667, 0.8333, 0.3903], ["Ga", 0.0, 0.0, 0.3903], ["Ga", 0.1667, 0.3333, 0.3903], ["Ga", 0.3333, 0.6667, 0.3903], ["Ga", 0.3333, 0.1667, 0.3903], ["Ga", 0.5, 0.5, 0.3903], ["Ga", 0.6667, 0.8333, 0.3903], ["Ga", 0.5, 0.0, 0.3903], ["Ga", 0.6667, 0.3333, 0.3903], ["Ga", 0.8333, 0.6667, 0.3903], ["Ga", 0.8333, 0.1667, 0.3903], ["N", 0.1667, 0.6667, 0.3761], ["N", 0.3333, 1.0, 0.3761], ["N", 0.1667, 0.1667, 0.3761], ["N", 0.3333, 0.5, 0.3761], ["N", 0.5, 0.8333, 0.3761], ["N", 0.5, 0.3333, 0.3761], ["N", 0.6667, 0.6667, 0.3761], ["N", 0.8333, 1.0, 0.3761], ["N", 0.6667, 0.1667, 0.3761], ["N", 0.8333, 0.5, 0.3761], ["N", 0.0, 0.8333, 0.3761], ["N", 1.0, 0.3333, 0.3761], ["H", 0.3333, 1.0, 0.3536], ["H", 0.1667, 0.1667, 0.3536], ["H", 0.3333, 0.5, 0.3536], ["H", 0.5, 0.8333, 0.3536], ["H", 0.6667, 0.6667, 0.3536], ["H", 0.6667, 0.1667, 0.3536], ["H", 0.8333, 0.5, 0.3536], ["H", 0.0, 0.8333, 0.3536], ["H", 1.0, 0.3333, 0.3536], ["Ga", 0.9984, 0.502, 0.9969], ["Ga", 0.1595, 0.8301, 0.001], ["Ga", 0.9951, 0.9977, 0.0028], ["Ga", 0.1628, 0.3322, 0.0069], ["Ga", 0.3298, 0.6721, 0.0002], ["Ga", 0.3334, 0.1681, 0.001], ["Ga", 0.4981, 0.4962, 0.0008], ["Ga", 0.6595, 0.8291, 0.9996], ["Ga", 0.5007, 0.9998, 0.0], ["Ga", 0.662, 0.3285, 0.9975], ["Ga", 0.8321, 0.6675, 0.0002], ["Ga", 0.8281, 0.1627, 0.9986], ["N", 0.161, 0.6648, 0.0147], ["N", 0.3301, 0.9977, 0.0135], ["N", 0.1667, 0.1677, 0.0153], ["N", 0.3313, 0.5019, 0.0131], ["N", 0.4975, 0.8336, 0.015], ["N", 0.4994, 0.3322, 0.0149], ["N", 0.6628, 0.6641, 0.0143], ["N", 0.8259, 0.9962, 0.0143], ["N", 0.6645, 0.1663, 0.0143], ["N", 0.8293, 0.4968, 0.0124], ["N", 0.997, 0.8312, 0.0159], ["N", 0.9962, 0.3333, 0.0133], ["Ga", 0.1654, 0.6661, 0.0573], ["Ga", 0.3333, 0.9992, 0.057], ["Ga", 0.1672, 0.1657, 0.0586], ["Ga", 0.335, 0.5022, 0.0577], ["Ga", 0.5004, 0.8341, 0.0575], ["Ga", 0.5011, 0.3333, 0.0574], ["Ga", 0.667, 0.6671, 0.0572], ["Ga", 0.8312, 0.9994, 0.0572], ["Ga", 0.6663, 0.1671, 0.0569], ["Ga", 0.8325, 0.4992, 0.0561], ["Ga", 0.9996, 0.8323, 0.0581], ["Ga", 0.9973, 0.3336, 0.0574], ["N", 0.0, 0.5, 0.0715], ["N", 0.1667, 0.8333, 0.0715], ["N", 0.0, 0.0, 0.0715], ["N", 0.1667, 0.3333, 0.0715], ["N", 0.3333, 0.6667, 0.0715], ["N", 0.3333, 0.1667, 0.0715], ["N", 0.5, 0.5, 0.0715], ["N", 0.6667, 0.8333, 0.0715], ["N", 0.5, 0.0, 0.0715], ["N", 0.6667, 0.3333, 0.0715], ["N", 0.8333, 0.6667, 0.0715], ["N", 0.8333, 0.1667, 0.0715], ["Ga", 0.0, 0.5, 0.1147], ["Ga", 0.1667, 0.8333, 0.1147], ["Ga", 0.0, 0.0, 0.1147], ["Ga", 0.1667, 0.3333, 0.1147], ["Ga", 0.3333, 0.6667, 0.1147], ["Ga", 0.3333, 0.1667, 0.1147], ["Ga", 0.5, 0.5, 0.1147], ["Ga", 0.6667, 0.8333, 0.1147], ["Ga", 0.5, 0.0, 0.1147], ["Ga", 0.6667, 0.3333, 0.1147], ["Ga", 0.8333, 0.6667, 0.1147], ["Ga", 0.8333, 0.1667, 0.1147], ["N", 0.1667, 0.6667, 0.1289], ["N", 0.3333, 1.0, 0.1289], ["N", 0.1667, 0.1667, 0.1289], ["N", 0.3333, 0.5, 0.1289], ["N", 0.5, 0.8333, 0.1289], ["N", 0.5, 0.3333, 0.1289], ["N", 0.6667, 0.6667, 0.1289], ["N", 0.8333, 1.0, 0.1289], ["N", 0.6667, 0.1667, 0.1289], ["N", 0.8333, 0.5, 0.1289], ["N", 0.0, 0.8333, 0.1289], ["N", 1.0, 0.3333, 0.1289], ["Ga", 0.1667, 0.6667, 0.1721], ["Ga", 0.3333, 1.0, 0.1721], ["Ga", 0.1667, 0.1667, 0.1721], ["Ga", 0.3333, 0.5, 0.1721], ["Ga", 0.5, 0.8333, 0.1721], ["Ga", 0.5, 0.3333, 0.1721], ["Ga", 0.6667, 0.6667, 0.1721], ["Ga", 0.8333, 1.0, 0.1721], ["Ga", 0.6667, 0.1667, 0.1721], ["Ga", 0.8333, 0.5, 0.1721], ["Ga", 0.0, 0.8333, 0.1721], ["Ga", 1.0, 0.3333, 0.1721], ["N", 0.0, 0.5, 0.1862], ["N", 0.1667, 0.8333, 0.1862], ["N", 0.0, 0.0, 0.1862], ["N", 0.1667, 0.3333, 0.1862], ["N", 0.3333, 0.6667, 0.1862], ["N", 0.3333, 0.1667, 0.1862], ["N", 0.5, 0.5, 0.1862], ["N", 0.6667, 0.8333, 0.1862], ["N", 0.5, 0.0, 0.1862], ["N", 0.6667, 0.3333, 0.1862], ["N", 0.8333, 0.6667, 0.1862], ["N", 0.8333, 0.1667, 0.1862], ["Ga", 0.0, 0.5, 0.2295], ["Ga", 0.1667, 0.8333, 0.2295], ["Ga", 0.0, 0.0, 0.2295], ["Ga", 0.1667, 0.3333, 0.2295], ["Ga", 0.3333, 0.6667, 0.2295], ["Ga", 0.3333, 0.1667, 0.2295], ["Ga", 0.5, 0.5, 0.2295], ["Ga", 0.6667, 0.8333, 0.2295], ["Ga", 0.5, 0.0, 0.2295], ["Ga", 0.6667, 0.3333, 0.2295], ["Ga", 0.8333, 0.6667, 0.2295], ["Ga", 0.8333, 0.1667, 0.2295], ["N", 0.1667, 0.6667, 0.2436], ["N", 0.3333, 1.0, 0.2436], ["N", 0.1667, 0.1667, 0.2436], ["N", 0.3333, 0.5, 0.2436], ["N", 0.5, 0.8333, 0.2436], ["N", 0.5, 0.3333, 0.2436], ["N", 0.6667, 0.6667, 0.2436], ["N", 0.8333, 1.0, 0.2436], ["N", 0.6667, 0.1667, 0.2436], ["N", 0.8333, 0.5, 0.2436], ["N", 0.0, 0.8333, 0.2436], ["N", 1.0, 0.3333, 0.2436], ["H", 0.3333, 1.0, 0.2661], ["H", 0.1667, 0.1667, 0.2661], ["H", 0.3333, 0.5, 0.2661], ["H", 0.5, 0.8333, 0.2661], ["H", 0.6667, 0.6667, 0.2661], ["H", 0.6667, 0.1667, 0.2661], ["H", 0.8333, 0.5, 0.2661], ["H", 0.0, 0.8333, 0.2661], ["H", 1.0, 0.3333, 0.2661], ["O", 0.9092, 0.5171, 0.8616], ["Sn", 0.5541, 0.292, 0.7433], ["Hf", 0.9935, 0.8297, 0.6922], ["O", 0.6047, 0.7819, 0.9602], ["Sn", 0.8801, 0.6008, 0.7472], ["O", 0.1717, 0.0815, 0.789], ["O", 0.4312, 0.9677, 0.8395], ["O", 0.6403, 0.8539, 0.8594], ["O", 0.519, 0.3837, 0.7094], ["O", 0.9898, 0.0794, 0.9089], ["O", 0.8248, 0.1665, 0.9592], ["O", 0.5835, 0.1677, 0.767], ["O", 0.3442, 0.5631, 0.705], ["O", 0.008, 0.007, 0.964], ["O", 0.3372, 0.1477, 0.6606], ["O", 0.0629, 0.4627, 0.7109], ["Sn", 0.6826, 0.1677, 0.934], ["O", 0.8233, 0.7274, 0.7699], ["Hf", 0.9891, 0.8838, 0.933], ["O", 0.6625, 0.4907, 0.9168], ["Sn", 0.7369, 0.1229, 0.7617], ["O", 0.7964, 0.6771, 0.7138], ["O", 0.5433, 0.6239, 0.7502], ["Sn", 0.6555, 0.6503, 0.9378], ["Hf", 0.1834, 0.624, 0.6861], ["O", 0.5298, 0.102, 0.7085], ["O", 0.6324, 0.2968, 0.9575], ["Hf", 0.0683, 0.4357, 0.7854], ["Hf", 0.4537, 0.1477, 0.8613], ["O", 0.3196, 0.7078, 0.9614], ["O", 0.7037, 0.4573, 0.7685], ["Hf", 0.7157, 0.4319, 0.8795], ["O", 0.5016, 0.0001, 0.9585], ["O", 0.499, 0.4616, 0.8181], ["Sn", 0.221, 0.7423, 0.7518], ["O", 0.2631, 0.6064, 0.9109], ["Hf", 0.3392, 0.4647, 0.7434], ["O", 0.3779, 0.5635, 0.8528], ["Sn", 0.6239, 0.5727, 0.7848], ["O", 0.8068, 0.1639, 0.662], ["Hf", 0.5815, 0.6541, 0.8479], ["O", 0.0354, 0.6029, 0.7718], ["O", 0.716, 0.3657, 0.6612], ["O", 0.0868, 0.7845, 0.8273], ["Hf", 0.6527, 0.0121, 0.6929], ["O", 0.1467, 0.8372, 0.959], ["Sn", 0.2534, 0.9589, 0.8144], ["O", 0.3163, 0.805, 0.7113], ["Hf", 0.3265, 0.9987, 0.9377], ["O", 0.0175, 0.5023, 0.6586], ["O", 0.1876, 0.2502, 0.7232], ["Sn", 0.1861, 0.1687, 0.6826], ["O", 0.9005, 0.309, 0.7672], ["O", 0.507, 0.6411, 0.9082], ["O", 0.5107, 0.3429, 0.8726], ["O", 0.6335, 0.944, 0.739], ["Hf", 0.3108, 0.2873, 0.8094], ["O", 0.2405, 0.0226, 0.8595], ["O", 0.0261, 0.3966, 0.8262], ["O", 0.0797, 0.3648, 0.8869], ["Sn", 0.1395, 0.1105, 0.88], ["Hf", 0.4625, 0.7859, 0.9278], ["O", 0.7871, 0.315, 0.9026], ["Hf", 0.7485, 0.8364, 0.743], ["O", 0.3355, 0.6607, 0.6559], ["O", 0.1737, 0.315, 0.6607], ["O", 0.0231, 0.9931, 0.662], ["O", 0.021, 0.724, 0.9054], ["Hf", 0.353, 0.9906, 0.6877], ["O", 0.8527, 0.6772, 0.6606], ["Sn", 0.5059, 0.6781, 0.6782], ["O", 0.3256, 0.8499, 0.9134], ["Hf", 0.2832, 0.4633, 0.8883], ["O", 0.6387, 0.7299, 0.8085], ["O", 0.6439, 0.9818, 0.9116], ["O", 0.9576, 0.9174, 0.8657], ["O", 0.4807, 0.1491, 0.9101], ["O", 0.804, 0.1765, 0.7157], ["Hf", 0.47, 0.3226, 0.9291], ["O", 0.8357, 0.7046, 0.9605], ["O", 0.5012, 0.4786, 0.96], ["O", 0.6899, 0.0376, 0.8012], ["Hf", 0.6355, 0.0231, 0.8398], ["O", 0.6617, 0.2236, 0.8523], ["Hf", 0.8809, 0.3471, 0.6897], ["O", 0.2611, 0.5849, 0.7623], ["O", 0.9531, 0.9375, 0.7243], ["O", 0.748, 0.6229, 0.8599], ["O", 0.0556, 0.7171, 0.7201], ["O", 0.1939, 0.0097, 0.7059], ["Sn", 0.1394, 0.6659, 0.9312], ["O", 0.4201, 0.347, 0.7648], ["O", 0.6298, 0.8548, 0.6546], ["O", 0.4909, 0.9836, 0.6594], ["Sn", 0.0724, 0.1051, 0.7549], ["O", 0.7973, 0.8066, 0.913], ["O", 0.795, 0.4381, 0.7152], ["Sn", 0.6924, 0.5077, 0.6852], ["O", 0.0077, 0.5165, 0.9571], ["O", 0.1832, 0.3312, 0.7778], ["Hf", 0.8049, 0.9679, 0.8895], ["O", 0.348, 0.1742, 0.9604], ["O", 0.8744, 0.0355, 0.7642], ["Hf", 0.9674, 0.7378, 0.8622], ["O", 0.2121, 0.2591, 0.8484], ["O", 0.167, 0.8115, 0.6637], ["O", 0.8334, 0.1225, 0.8608], ["O", 0.3023, 0.3053, 0.9078], ["O", 0.3995, 0.1715, 0.8178], ["O", 0.6625, 0.8157, 0.7028], ["Hf", 0.9237, 0.335, 0.864], ["O", 0.2991, 0.9082, 0.7754], ["O", 0.5472, 0.5367, 0.6598], ["O", 0.1806, 0.0108, 0.9142]]}, "structure_after_r2scan": {"lattice_angstrom": [[9.567, 5.524, 0.0], [-9.567, 5.524, 0.0], [0.0, 0.0, 45.274]], "sites_fractional": [["Ga", 0.0018, 0.4987, 0.6183], ["Ga", 0.1672, 0.8288, 0.6216], ["Ga", 0.0041, 0.9993, 0.6204], ["Ga", 0.1691, 0.3297, 0.6204], ["Ga", 0.3353, 0.6667, 0.615], ["Ga", 0.3376, 0.1638, 0.6195], ["Ga", 0.5063, 0.5015, 0.6183], ["Ga", 0.6678, 0.837, 0.6165], ["Ga", 0.5008, 0.9941, 0.6185], ["Ga", 0.6735, 0.3339, 0.6212], ["Ga", 0.8382, 0.668, 0.6198], ["Ga", 0.832, 0.165, 0.6215], ["N", 0.1666, 0.6661, 0.6047], ["N", 0.3325, 0.9952, 0.6058], ["N", 0.1706, 0.1643, 0.6056], ["N", 0.3365, 0.4965, 0.6052], ["N", 0.4997, 0.8321, 0.6022], ["N", 0.5053, 0.3331, 0.6067], ["N", 0.6722, 0.6694, 0.605], ["N", 0.8398, 0.0035, 0.606], ["N", 0.6668, 0.1659, 0.6059], ["N", 0.8357, 0.5008, 0.6053], ["N", 0.0042, 0.8335, 0.6061], ["N", 0.0013, 0.3299, 0.6062], ["Ga", 0.1659, 0.6673, 0.5619], ["Ga", 0.3326, 0.9987, 0.5628], ["Ga", 0.167, 0.1662, 0.5627], ["Ga", 0.3334, 0.4985, 0.5621], ["Ga", 0.5, 0.834, 0.5606], ["Ga", 0.501, 0.3329, 0.5628], ["Ga", 0.6679, 0.6672, 0.5621], ["Ga", 0.8352, 0.0017, 0.5627], ["Ga", 0.6669, 0.167, 0.5628], ["Ga", 0.8333, 0.5001, 0.5625], ["Ga", 0.0009, 0.8335, 0.5629], ["Ga", 1.0, 0.3323, 0.5629], ["N", 0.0, 0.5, 0.5482], ["N", 0.1667, 0.8333, 0.5482], ["N", 0.0, 0.0, 0.5482], ["N", 0.1667, 0.3333, 0.5482], ["N", 0.3333, 0.6667, 0.5482], ["N", 0.3333, 0.1667, 0.5482], ["N", 0.5, 0.5, 0.5482], ["N", 0.6667, 0.8333, 0.5482], ["N", 0.5, 0.0, 0.5482], ["N", 0.6667, 0.3333, 0.5482], ["N", 0.8333, 0.6667, 0.5482], ["N", 0.8333, 0.1667, 0.5482], ["Ga", 0.0, 0.5, 0.505], ["Ga", 0.1667, 0.8333, 0.505], ["Ga", 0.0, 0.0, 0.505], ["Ga", 0.1667, 0.3333, 0.505], ["Ga", 0.3333, 0.6667, 0.505], ["Ga", 0.3333, 0.1667, 0.505], ["Ga", 0.5, 0.5, 0.505], ["Ga", 0.6667, 0.8333, 0.505], ["Ga", 0.5, 0.0, 0.505], ["Ga", 0.6667, 0.3333, 0.505], ["Ga", 0.8333, 0.6667, 0.505], ["Ga", 0.8333, 0.1667, 0.505], ["N", 0.1667, 0.6667, 0.4909], ["N", 0.3333, 1.0, 0.4909], ["N", 0.1667, 0.1667, 0.4909], ["N", 0.3333, 0.5, 0.4909], ["N", 0.5, 0.8333, 0.4909], ["N", 0.5, 0.3333, 0.4909], ["N", 0.6667, 0.6667, 0.4909], ["N", 0.8333, 1.0, 0.4909], ["N", 0.6667, 0.1667, 0.4909], ["N", 0.8333, 0.5, 0.4909], ["N", 0.0, 0.8333, 0.4909], ["N", 1.0, 0.3333, 0.4909], ["Ga", 0.1667, 0.6667, 0.4476], ["Ga", 0.3333, 1.0, 0.4476], ["Ga", 0.1667, 0.1667, 0.4476], ["Ga", 0.3333, 0.5, 0.4476], ["Ga", 0.5, 0.8333, 0.4476], ["Ga", 0.5, 0.3333, 0.4476], ["Ga", 0.6667, 0.6667, 0.4476], ["Ga", 0.8333, 1.0, 0.4476], ["Ga", 0.6667, 0.1667, 0.4476], ["Ga", 0.8333, 0.5, 0.4476], ["Ga", 0.0, 0.8333, 0.4476], ["Ga", 1.0, 0.3333, 0.4476], ["N", 0.0, 0.5, 0.4335], ["N", 0.1667, 0.8333, 0.4335], ["N", 0.0, 0.0, 0.4335], ["N", 0.1667, 0.3333, 0.4335], ["N", 0.3333, 0.6667, 0.4335], ["N", 0.3333, 0.1667, 0.4335], ["N", 0.5, 0.5, 0.4335], ["N", 0.6667, 0.8333, 0.4335], ["N", 0.5, 0.0, 0.4335], ["N", 0.6667, 0.3333, 0.4335], ["N", 0.8333, 0.6667, 0.4335], ["N", 0.8333, 0.1667, 0.4335], ["Ga", 0.0, 0.5, 0.3903], ["Ga", 0.1667, 0.8333, 0.3903], ["Ga", 0.0, 0.0, 0.3903], ["Ga", 0.1667, 0.3333, 0.3903], ["Ga", 0.3333, 0.6667, 0.3903], ["Ga", 0.3333, 0.1667, 0.3903], ["Ga", 0.5, 0.5, 0.3903], ["Ga", 0.6667, 0.8333, 0.3903], ["Ga", 0.5, 0.0, 0.3903], ["Ga", 0.6667, 0.3333, 0.3903], ["Ga", 0.8333, 0.6667, 0.3903], ["Ga", 0.8333, 0.1667, 0.3903], ["N", 0.1667, 0.6667, 0.3761], ["N", 0.3333, 1.0, 0.3761], ["N", 0.1667, 0.1667, 0.3761], ["N", 0.3333, 0.5, 0.3761], ["N", 0.5, 0.8333, 0.3761], ["N", 0.5, 0.3333, 0.3761], ["N", 0.6667, 0.6667, 0.3761], ["N", 0.8333, 1.0, 0.3761], ["N", 0.6667, 0.1667, 0.3761], ["N", 0.8333, 0.5, 0.3761], ["N", 0.0, 0.8333, 0.3761], ["N", 1.0, 0.3333, 0.3761], ["H", 0.3333, 1.0, 0.3536], ["H", 0.1667, 0.1667, 0.3536], ["H", 0.3333, 0.5, 0.3536], ["H", 0.5, 0.8333, 0.3536], ["H", 0.6667, 0.6667, 0.3536], ["H", 0.6667, 0.1667, 0.3536], ["H", 0.8333, 0.5, 0.3536], ["H", 0.0, 0.8333, 0.3536], ["H", 1.0, 0.3333, 0.3536], ["Ga", 0.999, 0.5042, 0.9972], ["Ga", 0.161, 0.8328, 0.0005], ["Ga", 0.9957, 0.9996, 0.0026], ["Ga", 0.1634, 0.3342, 0.0066], ["Ga", 0.3302, 0.6749, 0.0001], ["Ga", 0.3333, 0.1686, 0.0016], ["Ga", 0.4991, 0.4997, 0.0017], ["Ga", 0.6596, 0.8313, 0.9996], ["Ga", 0.5007, 0.0019, 0.9996], ["Ga", 0.6627, 0.3308, 0.9982], ["Ga", 0.8329, 0.6698, 1.0], ["Ga", 0.8291, 0.1657, 0.9987], ["N", 0.1616, 0.6675, 0.0147], ["N", 0.331, 0.9991, 0.0138], ["N", 0.1669, 0.1695, 0.0154], ["N", 0.3315, 0.5045, 0.0133], ["N", 0.4981, 0.8363, 0.0149], ["N", 0.4994, 0.3342, 0.0151], ["N", 0.6644, 0.6674, 0.0146], ["N", 0.8267, 0.9986, 0.0141], ["N", 0.6646, 0.1677, 0.0144], ["N", 0.83, 0.4993, 0.0125], ["N", 0.9981, 0.8332, 0.0156], ["N", 0.997, 0.3356, 0.0135], ["Ga", 0.1654, 0.6666, 0.0571], ["Ga", 0.3333, 0.999, 0.057], ["Ga", 0.1671, 0.166, 0.0585], ["Ga", 0.3346, 0.5024, 0.0577], ["Ga", 0.5004, 0.8345, 0.0573], ["Ga", 0.5012, 0.3334, 0.0575], ["Ga", 0.6674, 0.6677, 0.0573], ["Ga", 0.8312, 0.9996, 0.057], ["Ga", 0.666, 0.1669, 0.0569], ["Ga", 0.8326, 0.4996, 0.0561], ["Ga", 0.9998, 0.8324, 0.0578], ["Ga", 0.9974, 0.3338, 0.0573], ["N", 0.0, 0.5, 0.0715], ["N", 0.1667, 0.8333, 0.0715], ["N", 0.0, 0.0, 0.0715], ["N", 0.1667, 0.3333, 0.0715], ["N", 0.3333, 0.6667, 0.0715], ["N", 0.3333, 0.1667, 0.0715], ["N", 0.5, 0.5, 0.0715], ["N", 0.6667, 0.8333, 0.0715], ["N", 0.5, 0.0, 0.0715], ["N", 0.6667, 0.3333, 0.0715], ["N", 0.8333, 0.6667, 0.0715], ["N", 0.8333, 0.1667, 0.0715], ["Ga", 0.0, 0.5, 0.1147], ["Ga", 0.1667, 0.8333, 0.1147], ["Ga", 0.0, 0.0, 0.1147], ["Ga", 0.1667, 0.3333, 0.1147], ["Ga", 0.3333, 0.6667, 0.1147], ["Ga", 0.3333, 0.1667, 0.1147], ["Ga", 0.5, 0.5, 0.1147], ["Ga", 0.6667, 0.8333, 0.1147], ["Ga", 0.5, 0.0, 0.1147], ["Ga", 0.6667, 0.3333, 0.1147], ["Ga", 0.8333, 0.6667, 0.1147], ["Ga", 0.8333, 0.1667, 0.1147], ["N", 0.1667, 0.6667, 0.1289], ["N", 0.3333, 1.0, 0.1289], ["N", 0.1667, 0.1667, 0.1289], ["N", 0.3333, 0.5, 0.1289], ["N", 0.5, 0.8333, 0.1289], ["N", 0.5, 0.3333, 0.1289], ["N", 0.6667, 0.6667, 0.1289], ["N", 0.8333, 1.0, 0.1289], ["N", 0.6667, 0.1667, 0.1289], ["N", 0.8333, 0.5, 0.1289], ["N", 0.0, 0.8333, 0.1289], ["N", 1.0, 0.3333, 0.1289], ["Ga", 0.1667, 0.6667, 0.1721], ["Ga", 0.3333, 1.0, 0.1721], ["Ga", 0.1667, 0.1667, 0.1721], ["Ga", 0.3333, 0.5, 0.1721], ["Ga", 0.5, 0.8333, 0.1721], ["Ga", 0.5, 0.3333, 0.1721], ["Ga", 0.6667, 0.6667, 0.1721], ["Ga", 0.8333, 1.0, 0.1721], ["Ga", 0.6667, 0.1667, 0.1721], ["Ga", 0.8333, 0.5, 0.1721], ["Ga", 0.0, 0.8333, 0.1721], ["Ga", 1.0, 0.3333, 0.1721], ["N", 0.0, 0.5, 0.1862], ["N", 0.1667, 0.8333, 0.1862], ["N", 0.0, 0.0, 0.1862], ["N", 0.1667, 0.3333, 0.1862], ["N", 0.3333, 0.6667, 0.1862], ["N", 0.3333, 0.1667, 0.1862], ["N", 0.5, 0.5, 0.1862], ["N", 0.6667, 0.8333, 0.1862], ["N", 0.5, 0.0, 0.1862], ["N", 0.6667, 0.3333, 0.1862], ["N", 0.8333, 0.6667, 0.1862], ["N", 0.8333, 0.1667, 0.1862], ["Ga", 0.0, 0.5, 0.2295], ["Ga", 0.1667, 0.8333, 0.2295], ["Ga", 0.0, 0.0, 0.2295], ["Ga", 0.1667, 0.3333, 0.2295], ["Ga", 0.3333, 0.6667, 0.2295], ["Ga", 0.3333, 0.1667, 0.2295], ["Ga", 0.5, 0.5, 0.2295], ["Ga", 0.6667, 0.8333, 0.2295], ["Ga", 0.5, 0.0, 0.2295], ["Ga", 0.6667, 0.3333, 0.2295], ["Ga", 0.8333, 0.6667, 0.2295], ["Ga", 0.8333, 0.1667, 0.2295], ["N", 0.1667, 0.6667, 0.2436], ["N", 0.3333, 1.0, 0.2436], ["N", 0.1667, 0.1667, 0.2436], ["N", 0.3333, 0.5, 0.2436], ["N", 0.5, 0.8333, 0.2436], ["N", 0.5, 0.3333, 0.2436], ["N", 0.6667, 0.6667, 0.2436], ["N", 0.8333, 1.0, 0.2436], ["N", 0.6667, 0.1667, 0.2436], ["N", 0.8333, 0.5, 0.2436], ["N", 0.0, 0.8333, 0.2436], ["N", 1.0, 0.3333, 0.2436], ["H", 0.3333, 1.0, 0.2661], ["H", 0.1667, 0.1667, 0.2661], ["H", 0.3333, 0.5, 0.2661], ["H", 0.5, 0.8333, 0.2661], ["H", 0.6667, 0.6667, 0.2661], ["H", 0.6667, 0.1667, 0.2661], ["H", 0.8333, 0.5, 0.2661], ["H", 0.0, 0.8333, 0.2661], ["H", 1.0, 0.3333, 0.2661], ["O", 0.9052, 0.5205, 0.8606], ["Sn", 0.5482, 0.3015, 0.7458], ["Hf", 0.9912, 0.831, 0.6921], ["O", 0.6054, 0.7865, 0.9602], ["Sn", 0.8737, 0.6034, 0.7478], ["O", 0.1647, 0.082, 0.7893], ["O", 0.431, 0.9749, 0.8379], ["O", 0.6356, 0.8562, 0.8611], ["O", 0.5166, 0.3885, 0.7105], ["O", 0.9921, 0.0859, 0.9085], ["O", 0.8274, 0.1759, 0.9594], ["O", 0.5753, 0.1678, 0.7661], ["O", 0.3411, 0.5601, 0.7046], ["O", 0.0097, 0.0084, 0.9639], ["O", 0.3371, 0.1471, 0.6605], ["O", 0.0577, 0.4623, 0.7118], ["Sn", 0.6852, 0.176, 0.9342], ["O", 0.8233, 0.7362, 0.7699], ["Hf", 0.9906, 0.8874, 0.9326], ["O", 0.6533, 0.491, 0.9168], ["Sn", 0.7305, 0.1242, 0.761], ["O", 0.7909, 0.6792, 0.7141], ["O", 0.5377, 0.6259, 0.7523], ["Sn", 0.6565, 0.6557, 0.9374], ["Hf", 0.1818, 0.618, 0.6863], ["O", 0.5278, 0.0908, 0.7074], ["O", 0.6315, 0.3013, 0.9581], ["Hf", 0.0589, 0.436, 0.7846], ["Hf", 0.4587, 0.1595, 0.8592], ["O", 0.3224, 0.7164, 0.9615], ["O", 0.6971, 0.4652, 0.7702], ["Hf", 0.7146, 0.4412, 0.8796], ["O", 0.5027, 0.007, 0.9581], ["O", 0.4837, 0.472, 0.8165], ["Sn", 0.2126, 0.7422, 0.7516], ["O", 0.2638, 0.6041, 0.9122], ["Hf", 0.3359, 0.4685, 0.7436], ["O", 0.372, 0.5706, 0.8539], ["Sn", 0.6276, 0.5898, 0.787], ["O", 0.8048, 0.1661, 0.6618], ["Hf", 0.5757, 0.6554, 0.8509], ["O", 0.0279, 0.6049, 0.7724], ["O", 0.7112, 0.3654, 0.6617], ["O", 0.0882, 0.7908, 0.8272], ["Hf", 0.6507, 0.0106, 0.6923], ["O", 0.151, 0.8422, 0.9585], ["Sn", 0.2544, 0.9641, 0.8138], ["O", 0.308, 0.7993, 0.7112], ["Hf", 0.329, 0.003, 0.9358], ["O", 0.0153, 0.499, 0.6588], ["O", 0.184, 0.2502, 0.7227], ["Sn", 0.1864, 0.1683, 0.6827], ["O", 0.886, 0.3134, 0.7677], ["O", 0.5142, 0.6504, 0.9073], ["O", 0.5214, 0.3586, 0.8657], ["O", 0.6323, 0.9458, 0.7387], ["Hf", 0.3037, 0.2909, 0.809], ["O", 0.2452, 0.0304, 0.859], ["O", 0.023, 0.3986, 0.8255], ["O", 0.0686, 0.3684, 0.8868], ["Sn", 0.1373, 0.1094, 0.8789], ["Hf", 0.4649, 0.7896, 0.9275], ["O", 0.7838, 0.32, 0.9025], ["Hf", 0.7478, 0.8405, 0.7422], ["O", 0.3336, 0.6594, 0.6556], ["O", 0.1748, 0.3142, 0.6605], ["O", 0.0223, 0.9941, 0.6618], ["O", 0.0228, 0.7262, 0.9055], ["Hf", 0.3501, 0.9859, 0.6872], ["O", 0.8502, 0.6763, 0.661], ["Sn", 0.5022, 0.6752, 0.6773], ["O", 0.3283, 0.852, 0.9125], ["Hf", 0.2707, 0.4576, 0.8874], ["O", 0.6496, 0.7419, 0.8125], ["O", 0.6464, 0.9905, 0.9122], ["O", 0.9594, 0.9195, 0.8663], ["O", 0.4779, 0.1621, 0.909], ["O", 0.8026, 0.1767, 0.7155], ["Hf", 0.4659, 0.3267, 0.9321], ["O", 0.8351, 0.7058, 0.9603], ["O", 0.502, 0.4866, 0.9611], ["O", 0.6831, 0.0355, 0.8001], ["Hf", 0.6329, 0.0214, 0.8391], ["O", 0.6644, 0.2216, 0.8518], ["Hf", 0.8758, 0.3472, 0.6903], ["O", 0.2538, 0.5862, 0.762], ["O", 0.9504, 0.9423, 0.7234], ["O", 0.7499, 0.633, 0.8619], ["O", 0.0495, 0.722, 0.7214], ["O", 0.1929, 0.009, 0.7057], ["Sn", 0.142, 0.6689, 0.9314], ["O", 0.4039, 0.3403, 0.7645], ["O", 0.6325, 0.853, 0.6547], ["O", 0.4847, 0.9752, 0.6586], ["Sn", 0.0695, 0.1096, 0.7549], ["O", 0.7988, 0.8148, 0.9137], ["O", 0.7918, 0.4413, 0.7161], ["Sn", 0.689, 0.5082, 0.6857], ["O", 0.0104, 0.5217, 0.9575], ["O", 0.1719, 0.329, 0.7772], ["Hf", 0.8053, 0.9754, 0.8897], ["O", 0.345, 0.1721, 0.9612], ["O", 0.872, 0.0393, 0.7638], ["Hf", 0.9689, 0.7398, 0.862], ["O", 0.2106, 0.267, 0.8494], ["O", 0.1629, 0.8094, 0.6636], ["O", 0.8335, 0.1227, 0.8596], ["O", 0.3101, 0.3151, 0.9078], ["O", 0.3964, 0.1787, 0.8164], ["O", 0.648, 0.8081, 0.7037], ["Hf", 0.9144, 0.3344, 0.8625], ["O", 0.2941, 0.908, 0.7751], ["O", 0.5434, 0.5333, 0.6597], ["O", 0.1809, 0.0152, 0.9137]]}, "definitions": "The barrier for holes is the channel's valence edge less the insulator's, and that for electrons is the insulator's conduction edge less the channel's. By our own rule, the glass's valence edge passes over one filled level for every 20 anions, which in oxides usually puts it 0.2 to 0.7 eV under the highest, and with nitrogen can put it further. Its conduction edge passes over up to as many empty levels that are spread over fewer than ten atoms.", "run_times": ["r²SCAN and HSE06 on the channel's crystal (4 atoms): 11 s on 16 vCPUs (Intel Xeon).", "melt, quench and vibrations of the glass with PET-MAD, 6 runs (105 atoms): 2,348 to 2,529 s each on 4 vCPUs (AMD EPYC).", "r²SCAN relaxation of the glass in the DFT code, 6 runs (105 atoms): 312 to 804 s each on 16 vCPUs (AMD EPYC, Intel Xeon).", "levels of the glass in the DFT code, once with HSE06 and twice with dielectric-dependent PBE0, 6 runs (105 atoms): 402 to 939 s each on 16 vCPUs (AMD EPYC, Intel Xeon).", "melt and quench of the insulator on the channel with PET-MAD, 10 runs (282 atoms): 832 to 1,632 s each on 16 vCPUs (AMD EPYC, Intel Xeon).", "r²SCAN relaxation of the stack in the DFT code, 10 runs (372 atoms): 363 to 1,098 s each on 16 vCPUs (AMD EPYC, Intel Xeon)."]}